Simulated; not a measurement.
{"formula": "AgSe6Br2", "space_group": "P-1", "property": "band gap", "method": {"name": "HSE06, without phonons or spin–orbit coupling", "program": "dft", "known_error": "We have no test on such magnets, and in our tests on 44 magnetic insulators of 3d metals HSE06 missed the measured gap by 0.7 eV on average."}, "notes": ["Whether the gap is direct is judged in the zone of the magnetic cell, which is twice as large as the crystal's primitive cell and folds its bands."], "caution": "The crystal's structure or ground state is in some doubt; see the notes after the results.", "values": {"band_gap_eV": 0.52, "gap_type": "indirect", "least_direct_gap_eV": 0.69, "sizes_of_the_largest_moments_within_atomic_spheres_μB": {"Ag": 0.24, "Br": 0.11, "Se": 0.1}}, "structure": {"cell": {"a": 4.192, "b": 7.777, "c": 7.995, "alpha": 68.14, "beta": 91.05, "gamma": 83.61}, "sites": [["Ag", "1a", 0, 0, 0], ["Se", "2i", 0.0985, 0.5194, 0.7675], ["Se", "2i", 0.146, 0.2221, 0.4826], ["Se", "2i", 0.1594, 0.7089, 0.2973], ["Br", "2i", 0.4589, 0.841, 0.8606]], "relaxed_in": "r²SCAN+rVV10", "starting_structure": "a calculated one, made by putting other elements into a structure from the Materials Project or the Crystallography Open Database and relaxing it with the learned potential PET-OMat"}, "ground_state": {"method": "r²SCAN+rVV10", "program": "dft", "energy_above_hull_meV_per_atom": 15, "band_gap_eV": 0.0, "magnetic_order": "antiferromagnetic"}, "notes_on_the_results": {"notes": ["The structure was relaxed as a metal's, since r²SCAN+rVV10 leaves it no gap.", "The remaining notes are on the crystal's structure and ground state.", "Only some starts reach its moments, and DFT often gives such a metal moments that the real one lacks, so this one's may not be real.", "The ground state's bands, in r²SCAN+rVV10, touch or overlap only slightly, and that functional can close a real gap."]}, "run_times": {"this_property": ["HSE06 single point with band energies, 4 runs (18 atoms, 36 k-points, spin-polarised): from 76 s to 2.2 min (both of those: bands at 14 k-points) on 32 vCPUs, summing to 7.3 min.", "PBEsol+U single point (18 atoms, 6 k-points, spin-polarised): 7 s on 4 vCPUs (AMD EPYC).", "HSE06 single point (18 atoms, 36 k-points, spin-polarised): 75 s on 32 vCPUs (Intel Xeon).", "Together these used 4.6 vCPU-hours."]}}